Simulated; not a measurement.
{"formula": "KCu2H3S2O10", "space_group": "C2/m", "property": "altermagnetism and spin splitting", "method": {"name": "r²SCAN+U (U = 3 eV on Cu)", "program": "dft", "known_error": "Its classing of a given order agreed with a second analysis for all 137 antiferromagnets in our tests, and r²SCAN overstated the largest splitting by 40% in the one metal that we set against photoemission (Yang et al., arXiv:2405.12575)."}, "notes": ["These values belong to the calculated collinear order, which may well not be the real one, and another order would have others.", "A mean splitting is over a k-mesh with points where symmetry allows no splitting, which in our tests made it typically 5% too low, and can hide most of a small one.", "The remaining notes are on the crystal's structure and ground state.", "In our tests on ten oxides and oxychlorides of divalent Cu, the gap in r²SCAN with a U missed measured ones by 0.4 eV on average, and was from 1.0 too narrow to 0.4 too wide.", "r²SCAN+U can choose the wrong magnetic order, or give one to a crystal that really has none."], "caution": "Some of these results are doubtful; see the notes after them.", "structure": {"cell": {"a": 8.933, "b": 6.257, "c": 7.679, "beta": 117.8}, "sites": [["K", "2a", 0, 0, 0], ["Cu", "4f", 0.25, 0.25, 0.5], ["H", "2c", 0, 0, 0.5], ["H", "4i", 0.2007, 0, 0.7159], ["S", "4i", 0.4206, 0, 0.212], ["O", "4i", 0.153, 0, 0.5725], ["O", "4i", 0.3135, 0, 1], ["O", "4i", 0.3167, 0, 0.3163], ["O", "8j", 0.03, 0.3044, 0.2702]], "relaxed_in": "r²SCAN+U (U = 3 eV on Cu)", "starting_structure": "a calculated one from the Materials Cloud three-dimensional crystals database, as copied in the data set Massive Atomic Diversity"}, "values": {"is_altermagnet": true, "largest_spin_moment_within_a_sphere_μB": 0.75, "wave_type": "d", "mean_splitting_in_the_top_1_eV_of_filled_states_eV": 0.04, "mean_splitting_in_the_bottom_1_eV_of_empty_states_eV": 0.009, "largest_splitting_in_those_filled_states_eV": 0.253, "is_clearly_below_other_sorts_of_order": false, "best_other_order_less_best_altermagnet_meV_per_magnetic_atom": 0.1}, "ground_state": {"method": "r²SCAN+U", "program": "dft", "energy_above_hull_meV_per_atom": 0, "magnetic_order": "antiferromagnetic"}, "notes_on_the_results": {"notes": ["In the calculated order, spins are opposed in all of the Cu–Cu pairs at 3.13 Å and in all at 4.47 Å. The real crystal's pattern can be another.", "It is an altermagnet, of d-wave type. No translation or inversion takes one spin's atoms to the other's, but a twofold rotation does. So the two spins' bands are split, with a sign that changes across two surfaces through Γ. Of the orders that were searched, the best that isn't an altermagnet lies within 0.5 meV per Cu of it, which is too close to rank. That compares the best order of each sort on the structure and k-points of the search's rougher runs, and so leaves out what each gains by relaxing. The two oppose about the same shares of the near pairs of spins, so a list of orders by those shares may show them as one. An order that alternates from cell to cell is no altermagnet. For each of the 5 distinct ways to double the cell, the one that is most like this order was also run, with no atom moved from this order's own relaxed structure. The lowest of those, which alternates across the (001) planes, lies within 0.5 meV per Cu of it, which is too close to rank. The energy that is given for the best other order counts the lowest of the doubled cells too.", "The splittings leave out spin–orbit coupling, and are between each band and the same band of the other spin at its k-point. The largest splitting found in the top 1 eV of the filled states is 0.25 eV, between −0.58 and −0.33 eV from the valence top, at the zone-boundary point k = (0.5, 0.5, 0). Bands are paired in order of energy, which understates a splitting where they cross. Here k is in the reciprocal axes of the conventional cell."]}, "run_times": {"this_property": ["r²SCAN+U single point, 6 runs (spin-polarised): from 16 s to 36 s (both of those: 36 atoms, 64 k-points) on 16 vCPUs (AMD EPYC), summing to 2.4 min."]}}